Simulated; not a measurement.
{"material": "amorphous SiO₂/largely crystalline HfO₂ with an oxide layer of Ho, at 10.9×10¹⁴ cations/cm²", "family": "thinner and thicker dipole layers between amorphous silica and largely crystalline hafnia", "design": {"dopant": "Ho", "codopant": null, "share": 50, "cations": 12}, "added_cations_1e14_per_cm2": {"Ho": 10.88}, "method": "Learned potentials made this structure. NEP89 quenched the two films, and PET-MAD relaxed them, and then, with every mass set to 25 u, melted the middle of the stack at 5000 K, held it at 3200 K for 4.5 ps, cooled it to 1400 K in 9 ps and then to 100 K, and relaxed it. r²SCAN in our DFT code at 500 eV (PAW, Γ point, dipole correction) then relaxed it for up to 12 steps, towards 0.12 eV/Å. Atoms tagged 0 stayed where the potentials put them, and those tagged 2 moved as one body. The undoped stacks' and crystalline oxides' values were calculated beforehand in our DFT code, with the same PAW files. A threshold shift is the vacuum step of a blank, which is the same stack with a layer of HfO₂, less this stack's. The learned potential is poor for open 4f shells, so it melted Y in place of Ho, and only the DFT relaxation tells the two apart. There Ho is trivalent, with its 4f electrons held in the core, so their levels are left out of the gap. The blank's layer has as many cations as this one. What HSE06 adds to the blank is taken from a blank with eight. No cell was tested for whether bonds still join the silica to the hafnia.", "check_against_measurements": "At this dose the method failed its check. With La, Al and Y, mean shifts from the blank were 0.37 V off, where predicting no shift gives 0.29, though the three came out in the measured order. From the stack with no layer, which wasn't the check's zero, they were 0.20 V off. The measured values were interpolated or scaled from other doses, and the other elements and quantities are unchecked at this one. No measured shift was compared for Ho.", "limits": "There is no silicon channel, gate metal or fixed charge, and the layer was put at the interface by hand. The potentials have no explicit long-range electrostatics. PET-MAD's energies favour large dipoles more than r²SCAN's do, so it probably exaggerates differences between layers. The slab's free faces can set its gap. The melt's height is fixed by an assumed volume for each oxide, which the added thickness mostly repeats.", "note": "This is one small glass. Its step scatters from glass to glass by 0.6 to 1.2 V, depending on the layer, so only the mean of many is a prediction. A state's shares are as our DFT code divides it among the atoms, and another division would give other shares.", "caution": "Some of these results are doubtful; see the notes after them.", "zero_of_the_shifts": "The blank only adds HfO₂ to HfO₂, which should shift nothing, yet its vacuum step lies 0.41 ± 0.05 V from that of the stack with no layer, for an unknown cause. So the zero of these shifts is unsure by about that much, and those from the blank were mostly more negative than the measured ones.", "threshold_shift_of_all_cells_V": {"mean": -0.715, "standard_error": 0.075, "cells": 128, "mean_from_the_stack_with_no_layer": -0.305}, "r2SCAN": {"vacuum_step_hafnia_less_silica_eV": -1.907, "slab_gap_eV": 4.411, "highest_filled_state_shares": {"O": 0.95, "Si": 0.02, "Hf": 0.0, "Ho": 0.03}, "lowest_empty_state_shares": {"O": 0.39, "Si": 0.0, "Hf": 0.61, "Ho": 0.0}, "threshold_shift_V": 0.761, "largest_force_left_eV_per_angstrom": 0.089, "dopants": {"Ho": {"effective_coordination_number": 5.33, "oxygen_bond_angstrom": 2.253, "share_of_its_oxygens_on_Si": 0.28, "share_of_its_oxygens_on_Hf": 0.58}}, "Si_O_Si_bridges": 43, "oxygens_on_one_Si": 10, "O_O_bonds": 0}, "structure_from_the_learned_potentials": {"cell_angstrom": [10.5, 10.5, 30.0], "elements": "O Si Si O O Si Si O O Si O O Si O O O O O Si O O O O O O O O O Si O O Si O O O Si Si O O O Si O O O Si O O Si O O Si Si Si O Si O O O O Si O O Si Si Si O Si Si O O O O O O Hf O Hf Hf O O O O Hf Hf O Hf O O O O O O Hf Hf O O Hf Hf O O Hf O O Hf Hf O O O O Hf Hf O O Hf O O Hf O O O O O Hf O O Hf O Hf O Hf O O O O Hf O O O Hf O O O O Hf O Ho Ho O O O O O O O O O O O Ho Ho Ho O Ho O O Ho Ho O O Ho Ho Ho O Ho", "tags": "011101000001011010001111010101010000000011110111101000111001010111011001112211222121221112221211221122122221111211211122121212111222221211221121111111111111111111111111111111", "positions_angstrom": [[0.079, 10.281, 7.462], [10.236, 3.41, 13.467], [6.951, 6.493, 9.888], [0.848, 3.662, 9.628], [1.404, 2.57, 7.258], [7.205, 3.651, 8.82], [5.028, 10.358, 6.826], [2.867, 2.865, 5.148], [10.083, 4.404, 7.482], [9.795, 4.608, 5.87], [2.537, 8.238, 8.23], [6.781, 3.737, 13.949], [1.362, 2.436, 5.637], [9.696, 5.108, 11.153], [6.327, 10.152, 10.873], [9.0, 10.304, 5.303], [8.365, 7.068, 10.44], [5.268, 10.115, 8.405], [1.043, 3.939, 8.058], [8.203, 4.44, 5.519], [0.724, 9.306, 9.748], [6.015, 5.725, 11.061], [1.853, 0.968, 11.085], [3.353, 7.756, 14.277], [4.459, 1.349, 6.523], [10.262, 2.88, 11.88], [0.972, 0.906, 5.246], [6.163, 7.845, 9.429], [0.024, 10.211, 5.824], [3.77, 6.86, 11.755], [4.045, 9.175, 6.293], [5.68, 10.44, 12.356], [6.815, 3.069, 7.302], [0.403, 8.743, 5.303], [2.076, 5.134, 7.663], [9.358, 0.05, 8.514], [3.682, 5.298, 7.885], [0.218, 3.483, 5.11], [10.279, 6.094, 5.42], [7.656, 1.917, 5.183], [4.336, 5.554, 11.031], [1.991, 8.618, 12.253], [8.681, 3.318, 9.542], [0.528, 2.444, 16.549], [0.621, 7.326, 6.043], [3.912, 5.455, 9.478], [4.964, 1.429, 12.393], [6.503, 9.463, 9.398], [8.142, 9.505, 9.063], [2.228, 7.192, 5.833], [0.505, 8.726, 12.891], [4.264, 2.882, 5.994], [7.805, 0.562, 6.048], [8.265, 0.832, 7.593], [0.561, 0.11, 10.741], [6.177, 3.047, 9.863], [7.135, 5.323, 8.766], [6.435, 10.212, 6.044], [4.238, 3.925, 7.251], [3.454, 8.117, 12.712], [4.31, 6.599, 7.131], [0.656, 6.851, 10.017], [3.308, 7.849, 6.841], [9.959, 3.67, 10.482], [1.069, 7.97, 8.9], [9.94, 0.87, 9.798], [7.058, 3.302, 5.731], [9.848, 6.68, 10.984], [4.524, 9.315, 12.546], [5.545, 3.432, 5.114], [0.199, 7.421, 7.628], [1.343, 3.342, 13.983], [9.58, 7.093, 21.281], [4.316, 5.179, 19.169], [4.093, 3.652, 23.365], [0.211, 3.655, 24.839], [9.776, 3.633, 17.668], [2.749, 3.693, 19.721], [5.508, 5.407, 22.882], [2.978, 5.402, 23.076], [2.652, 0.151, 24.887], [0.541, 8.919, 14.496], [6.756, 1.901, 24.465], [10.484, 5.42, 20.454], [8.23, 5.403, 23.077], [6.757, 8.901, 24.465], [0.338, 9.809, 17.06], [1.922, 9.223, 20.159], [5.044, 9.257, 16.023], [7.902, 7.151, 24.889], [5.462, 3.655, 24.837], [5.505, 1.905, 22.879], [1.952, 3.829, 16.022], [1.508, 8.9, 24.466], [2.957, 3.343, 17.762], [9.554, 3.673, 21.276], [1.507, 5.401, 24.467], [4.094, 7.152, 23.366], [8.727, 7.322, 16.315], [4.318, 0.159, 21.281], [1.507, 1.901, 24.465], [0.211, 0.155, 24.838], [1.956, 1.76, 20.291], [9.344, 3.652, 23.365], [9.343, 7.154, 23.365], [0.21, 7.157, 24.841], [0.256, 1.906, 22.881], [2.671, 7.548, 17.091], [9.818, 0.132, 21.121], [5.351, 0.032, 17.561], [5.565, 5.354, 20.752], [2.98, 8.901, 23.077], [0.626, 5.093, 16.724], [9.063, 10.384, 17.853], [7.902, 0.151, 24.888], [9.372, 1.714, 18.774], [5.778, 8.915, 20.806], [4.208, 3.567, 21.245], [2.652, 7.149, 24.89], [2.979, 1.904, 23.076], [8.156, 3.617, 16.521], [8.229, 8.903, 23.077], [3.108, 0.221, 19.62], [2.653, 3.651, 24.89], [4.749, 1.67, 19.139], [9.343, 0.153, 23.364], [2.014, 5.373, 20.489], [5.835, 1.891, 20.798], [6.66, 7.09, 20.251], [4.092, 0.153, 23.364], [5.46, 0.156, 24.838], [0.258, 5.407, 22.882], [8.229, 1.903, 23.075], [5.46, 7.155, 24.84], [0.002, 8.745, 20.602], [0.257, 8.905, 22.881], [4.63, 9.128, 19.184], [2.353, 0.74, 14.453], [6.758, 5.401, 24.466], [5.508, 8.905, 22.882], [6.621, 3.695, 20.285], [3.841, 4.614, 15.723], [7.903, 3.651, 24.889], [10.43, 2.007, 20.592], [9.231, 8.756, 19.022], [7.409, 1.974, 15.01], [7.724, 6.986, 18.286], [10.095, 7.47, 12.383], [0.63, 3.638, 19.333], [0.731, 7.137, 19.267], [6.413, 7.042, 14.6], [3.271, 0.127, 17.597], [4.311, 7.192, 21.235], [7.134, 9.484, 17.651], [5.855, 1.717, 16.613], [6.812, 0.143, 20.541], [6.213, 5.778, 17.119], [10.403, 10.086, 12.173], [7.846, 5.41, 15.05], [5.174, 3.78, 17.389], [7.193, 8.915, 15.266], [8.597, 0.244, 15.908], [2.77, 1.991, 12.667], [4.017, 4.186, 11.853], [9.187, 5.359, 18.789], [6.019, 3.354, 11.939], [2.8, 9.476, 15.74], [9.583, 4.784, 13.913], [6.745, 10.453, 13.602], [0.366, 7.438, 17.08], [2.954, 7.218, 19.392], [0.209, 0.683, 15.11], [9.444, 2.135, 14.118], [4.579, 6.698, 15.771]]}, "structure_after_r2SCAN": {"cell_angstrom": [10.5, 10.5, 30.0], "elements": "O Si Si O O Si Si O O Si O O Si O O O O O Si O O O O O O O O O Si O O Si O O O Si Si O O O Si O O O Si O O Si O O Si Si Si O Si O O O O Si O O Si Si Si O Si Si O O O O O O Hf O Hf Hf O O O O Hf Hf O Hf O O O O O O Hf Hf O O Hf Hf O O Hf O O Hf Hf O O O O Hf Hf O O Hf O O Hf O O O O O Hf O O Hf O Hf O Hf O O O O Hf O O O Hf O O O O Hf O Ho Ho O O O O O O O O O O O Ho Ho Ho O Ho O O Ho Ho O O Ho Ho Ho O Ho", "tags": "011101000001011010001111010101010000000011110111101000111001010111011001112211222121221112221211221122122221111211211122121212111222221211221121111111111111111111111111111111", "positions_angstrom": [[0.079, 10.281, 7.462], [10.195, 3.095, 13.346], [7.002, 6.449, 9.81], [0.85, 3.607, 9.616], [1.404, 2.57, 7.258], [7.224, 3.612, 8.79], [5.028, 10.358, 6.826], [2.867, 2.865, 5.148], [10.083, 4.404, 7.482], [9.795, 4.608, 5.87], [2.537, 8.238, 8.23], [6.785, 3.384, 13.813], [1.362, 2.436, 5.637], [9.628, 4.977, 11.074], [6.321, 10.015, 10.824], [9.0, 10.304, 5.303], [8.423, 7.033, 10.334], [5.268, 10.115, 8.405], [1.043, 3.939, 8.058], [8.203, 4.44, 5.519], [0.644, 9.188, 9.768], [6.103, 5.684, 11.001], [1.831, 0.792, 11.074], [3.341, 7.377, 14.026], [4.459, 1.349, 6.523], [10.142, 2.681, 11.753], [0.972, 0.906, 5.246], [6.199, 7.78, 9.321], [0.024, 10.211, 5.824], [3.818, 6.854, 11.455], [4.045, 9.175, 6.293], [5.66, 10.263, 12.282], [6.815, 3.069, 7.302], [0.403, 8.743, 5.303], [2.076, 5.134, 7.663], [9.358, 0.05, 8.514], [3.682, 5.298, 7.885], [0.218, 3.483, 5.11], [10.279, 6.094, 5.42], [7.656, 1.917, 5.183], [4.442, 5.481, 10.96], [1.968, 8.461, 12.131], [8.697, 3.188, 9.422], [0.514, 2.065, 16.285], [0.621, 7.326, 6.043], [3.99, 5.326, 9.438], [4.986, 1.266, 12.359], [6.515, 9.399, 9.324], [8.145, 9.472, 9.009], [2.228, 7.192, 5.833], [0.513, 8.492, 12.821], [4.264, 2.882, 5.994], [7.805, 0.562, 6.048], [8.265, 0.832, 7.593], [0.508, -0.026, 10.773], [6.191, 2.999, 9.816], [7.2, 5.272, 8.713], [6.435, 10.212, 6.044], [4.238, 3.925, 7.251], [3.441, 7.951, 12.535], [4.31, 6.599, 7.131], [0.703, 6.717, 9.972], [3.308, 7.849, 6.841], [9.925, 3.546, 10.403], [1.081, 7.899, 8.901], [9.909, 0.783, 9.854], [7.058, 3.302, 5.731], [9.862, 6.535, 10.888], [4.444, 9.215, 12.493], [5.545, 3.432, 5.114], [0.199, 7.421, 7.628], [1.33, 3.037, 13.772], [9.468, 6.552, 20.901], [4.227, 4.693, 18.776], [3.968, 3.095, 22.969], [0.086, 3.098, 24.443], [9.687, 3.178, 17.375], [2.664, 3.178, 19.348], [5.384, 4.85, 22.486], [2.854, 4.845, 22.681], [2.528, -0.406, 24.492], [0.606, 8.541, 14.436], [6.632, 1.344, 24.069], [10.411, 4.896, 20.108], [8.105, 4.845, 22.681], [6.633, 8.343, 24.07], [0.229, 9.412, 16.921], [1.827, 8.672, 19.814], [4.975, 8.833, 15.715], [7.777, 6.593, 24.493], [5.337, 3.098, 24.441], [5.381, 1.348, 22.484], [1.9, 3.482, 15.782], [1.383, 8.342, 24.071], [2.94, 2.849, 17.416], [9.45, 3.134, 20.898], [1.383, 4.844, 24.072], [3.969, 6.595, 22.97], [8.664, 6.916, 16.044], [4.21, -0.398, 20.902], [1.382, 1.344, 24.069], [0.087, -0.402, 24.443], [1.861, 1.235, 19.913], [9.22, 3.095, 22.969], [9.219, 6.596, 22.97], [0.086, 6.599, 24.445], [0.132, 1.348, 22.486], [2.601, 7.11, 16.764], [9.711, -0.4, 20.713], [5.263, -0.401, 17.261], [5.453, 4.852, 20.358], [2.855, 8.344, 22.681], [0.574, 4.711, 16.511], [8.923, 9.915, 17.617], [7.778, -0.407, 24.492], [9.26, 1.272, 18.445], [5.646, 8.389, 20.41], [4.099, 3.03, 20.86], [2.527, 6.592, 24.494], [2.854, 1.346, 22.68], [8.047, 3.181, 16.289], [8.104, 8.345, 22.681], [2.98, -0.32, 19.262], [2.529, 3.094, 24.495], [4.624, 1.133, 18.798], [9.218, -0.404, 22.968], [1.942, 4.882, 20.102], [5.726, 1.376, 20.416], [6.542, 6.573, 19.886], [3.968, -0.405, 22.968], [5.336, -0.401, 24.442], [0.134, 4.849, 22.487], [8.105, 1.346, 22.679], [5.336, 6.598, 24.445], [-0.101, 8.203, 20.226], [0.133, 8.348, 22.485], [4.497, 8.589, 18.804], [2.293, 0.393, 14.306], [6.633, 4.844, 24.071], [5.383, 8.348, 22.486], [6.486, 3.174, 19.876], [3.813, 4.229, 15.447], [7.779, 3.094, 24.494], [10.348, 1.481, 20.233], [9.071, 8.222, 18.71], [7.39, 1.569, 14.787], [7.701, 6.489, 18.003], [10.09, 7.267, 12.32], [0.563, 3.133, 19.008], [0.617, 6.635, 18.884], [6.354, 6.651, 14.347], [3.176, -0.335, 17.262], [4.193, 6.652, 20.846], [7.02, 9.016, 17.323], [5.803, 1.278, 16.328], [6.685, -0.379, 20.094], [6.19, 5.338, 16.798], [10.397, 9.912, 12.231], [7.762, 5.034, 14.877], [5.136, 3.358, 17.037], [7.117, 8.516, 15.034], [8.555, -0.176, 15.674], [2.785, 1.664, 12.674], [4.098, 4.18, 11.851], [9.068, 4.845, 18.5], [5.957, 3.178, 11.863], [2.756, 9.04, 15.464], [9.573, 4.462, 13.846], [6.732, 10.168, 13.5], [0.301, 7.048, 16.712], [2.835, 6.706, 19.009], [0.164, 0.305, 14.984], [9.451, 1.791, 13.982], [4.542, 6.302, 15.504]]}, "notes_on_the_results": {"known_limit": "Where our DFT code holds a lanthanide's 4f shell in the core, it uses pslibrary's PAW files with an added f projector. That projector was set by agreement with VASP, so a repeat in VASP isn't wholly independent. "}, "run_times": ["melt and quench of 2 cells with the learned potential PET-MAD, 64 runs (174 atoms): 2,765 to 5,926 s each on 4 vCPUs (AMD EPYC, Intel Xeon).", "r²SCAN relaxation in our DFT code, 128 runs (174 atoms): 174 to 1,104 s each on 16 vCPUs (AMD EPYC, Intel Xeon).", "HSE06 single point in our DFT code, 4 runs (174 atoms): 585 to 1,023 s each on 16 vCPUs (AMD EPYC, Intel Xeon)."]}